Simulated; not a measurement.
{"series": "Binding of L, with a charge of −1, to give Hg(II) with 1 × L, at a net charge of +1", "what_changes": "the ligand L", "about": "These values are gathered from the members' own records, and the series may have further members that aren't given here. A pair of members is compared in the methods that have both. The methods disagree on it if two put it in opposite orders, each by more than any stated margin, and it's otherwise too close to tell if one is within that margin. Signs are counted likewise. A percentage is null where the mean size is within the margin. Agreement between methods doesn't show that they're right.", "quantities": [{"quantity": "log₁₀ K of binding, with 12 outer waters", "methods_and_checks": ["Single points in def2-TZVPD and SMD water, with any CCSD(T) in a local approximation (DLPNO) and near its basis limit, on B3LYP-D4's structures and vibrations of the lowest forms that a learned potential proposed, at 25 °C. Any CCSD(T) has ωB97M-V's outer waters. All methods share their arrangements, which scatter by about 6 kJ/mol a solute, so small differences between members may be chance. Against 553 binding constants that were measured, or follow from measured constants, ωB97M-V's values with 12 outer waters were 2.5 powers of ten off on average (50% of their mean size), with a mean error of +1.8. The other methods' average misses were: PBE0-D3(BJ) 3.3, r²SCAN-D4 2.9, CCSD(T) 2.5 (on 131). Between like-charged cases that differ only in the ion or the ligand, the 2741 changes were off by 67% of their measured mean size, and 92% of the 1754 of a power of ten or more had the right sign. Within one oxidation state, the 2708 changes were off by 67% of their measured mean size, and 92% of the 1736 of a power of ten or more had the right sign. The check of ωB97M-V, whose marks were 2 powers of ten, 50% and 85%, was missed."], "members": [{"member": "1,2,4-triazole, as C₂H₂N₃⁻", "note": "[Hg(H₂O)₆]²⁺ + C₂H₂N₃⁻ ⇌ [Hg(C₂H₃N₃)(OH)(H₂O)₂]⁺ + 3 H₂O.", "ωB97M-V": 10.5, "PBE0-D3(BJ)": 14.3, "r²SCAN-D4": 12.4}, {"member": "5-aminotetrazolate, as CH₂N₅⁻", "note": "[Hg(H₂O)₆]²⁺ + CH₂N₅⁻ ⇌ [Hg(CH₃N₅)(OH)(H₂O)₂]⁺ + 3 H₂O.", "ωB97M-V": 6.3, "PBE0-D3(BJ)": 8.7, "r²SCAN-D4": 8.0, "CCSD(T)": 10.6}, {"member": "acetate, as C₂H₃O₂⁻", "note": "[Hg(H₂O)₆]²⁺ + C₂H₃O₂⁻ ⇌ [Hg(C₂H₃O₂)(H₂O)₃]⁺ + 3 H₂O. Its record lists a doubt.", "ωB97M-V": 2.3, "PBE0-D3(BJ)": 4.2, "r²SCAN-D4": 2.7}, {"member": "acetylacetonate, as C₅H₇O₂⁻", "note": "[Hg(H₂O)₆]²⁺ + C₅H₇O₂⁻ ⇌ [Hg(C₅H₇O₂)(H₂O)₃]⁺ + 3 H₂O.", "ωB97M-V": 12.6, "PBE0-D3(BJ)": 15.5, "r²SCAN-D4": 12.4, "CCSD(T)": 19.1}, {"member": "benzotriazole, as C₆H₄N₃⁻", "note": "[Hg(H₂O)₆]²⁺ + C₆H₄N₃⁻ ⇌ [Hg(C₆H₅N₃)(OH)(H₂O)]⁺ + 4 H₂O.", "ωB97M-V": 8.4, "PBE0-D3(BJ)": 10.7, "r²SCAN-D4": 9.4}, {"member": "bromide, as Br⁻", "note": "[Hg(H₂O)₆]²⁺ + Br⁻ ⇌ [HgBr(H₂O)₅]⁺ + H₂O.", "ωB97M-V": 8.0, "PBE0-D3(BJ)": 8.7, "r²SCAN-D4": 8.2}, {"member": "glycinate, as C₂H₄NO₂⁻", "note": "[Hg(H₂O)₆]²⁺ + C₂H₄NO₂⁻ ⇌ [Hg(C₂H₅NO₂)(OH)(H₂O)]⁺ + 4 H₂O.", "ωB97M-V": 7.4, "PBE0-D3(BJ)": 11.7, "r²SCAN-D4": 9.4}, {"member": "imidazole, as C₃H₃N₂⁻", "note": "[Hg(H₂O)₆]²⁺ + C₃H₃N₂⁻ ⇌ [Hg(C₃H₄N₂)(OH)(H₂O)₂]⁺ + 3 H₂O.", "ωB97M-V": 19.1, "PBE0-D3(BJ)": 21.9, "r²SCAN-D4": 20.3}, {"member": "nitrate, as NO₃⁻", "note": "[Hg(H₂O)₆]²⁺ + NO₃⁻ ⇌ [Hg(NO₃)(H₂O)₅]⁺ + H₂O.", "ωB97M-V": 2.0, "PBE0-D3(BJ)": 2.5, "r²SCAN-D4": 2.7, "CCSD(T)": 2.9}, {"member": "pyrazole, as C₃H₃N₂⁻", "note": "[Hg(H₂O)₆]²⁺ + C₃H₃N₂⁻ ⇌ [Hg(C₃H₄N₂)(OH)(H₂O)₂]⁺ + 3 H₂O. Its record lists a doubt.", "ωB97M-V": 13.8, "PBE0-D3(BJ)": 17.0, "r²SCAN-D4": 14.5}], "agreement": {"margin": 0.5, "all methods": {"on_each_member's_sign": {"agree": 10, "disagree": 0}, "on_each_pair's_order": {"agree": 39, "disagree": 2, "too_close_to_tell": 4}}, "PBE0-D3(BJ) against ωB97M-V": {"on_each_member's_sign": {"agree": 10, "disagree": 0}, "on_each_pair's_order": {"agree": 40, "disagree": 2, "too_close_to_tell": 3}, "mean_difference": 2.48, "mean_absolute_difference_as_percent_of_the_mean_size": 27.4, "mean_absolute_difference_in_changes_between_members_as_percent_of_their_mean_size": 23.4}, "r²SCAN-D4 against ωB97M-V": {"on_each_member's_sign": {"agree": 10, "disagree": 0}, "on_each_pair's_order": {"agree": 39, "disagree": 1, "too_close_to_tell": 5}, "mean_difference": 0.96, "mean_absolute_difference_as_percent_of_the_mean_size": 11.1, "mean_absolute_difference_in_changes_between_members_as_percent_of_their_mean_size": 14.5}, "CCSD(T) against ωB97M-V": {"on_each_member's_sign": {"agree": 3, "disagree": 0}, "on_each_pair's_order": {"agree": 3, "disagree": 0}, "mean_difference": 3.9, "mean_absolute_difference_as_percent_of_the_mean_size": 56.0, "mean_absolute_difference_in_changes_between_members_as_percent_of_their_mean_size": 52.8}}}, {"quantity": "log₁₀ K of binding, with no outer waters", "methods_and_checks": ["Single points in def2-TZVPD and SMD water, with any CCSD(T) in a local approximation (DLPNO) and near its basis limit, on B3LYP-D4's structures and vibrations of the lowest forms that a learned potential proposed, at 25 °C. Each species' form was chosen by ωB97M-V, allowing for outer waters, and so needn't be its lowest without them, or in another method. Against 553 binding constants that were measured, or follow from measured constants, ωB97M-V's values with no outer waters were 9.3 powers of ten off on average (185% of their mean size), with a mean error of +9.3. The other methods' average misses were: PBE0-D3(BJ) 10.0, r²SCAN-D4 10.1, LC-ωPBE-D3(BJ) 10.4, CCSD(T) 9.1 (on 188). Between like-charged cases that differ only in the ion or the ligand, the 2741 changes were off by 121% of their measured mean size, and 93% of the 1754 of a power of ten or more had the right sign. Within one oxidation state, the 2708 changes were off by 120% of their measured mean size, and 93% of the 1736 of a power of ten or more had the right sign. The check of ωB97M-V, whose marks were 2 powers of ten, 50% and 85%, was missed."], "members": [{"member": "1,2,4-triazole, as C₂H₂N₃⁻", "note": "[Hg(H₂O)₆]²⁺ + C₂H₂N₃⁻ ⇌ [Hg(C₂H₃N₃)(OH)(H₂O)]⁺ + 4 H₂O.", "ωB97M-V": 21.8, "PBE0-D3(BJ)": 26.0, "r²SCAN-D4": 23.2, "LC-ωPBE-D3(BJ)": 27.2, "CCSD(T)": 27.7}, {"member": "5-aminotetrazolate, as CH₂N₅⁻", "note": "[Hg(H₂O)₆]²⁺ + CH₂N₅⁻ ⇌ [Hg(CH₃N₅)(OH)(H₂O)₂]⁺ + 3 H₂O.", "ωB97M-V": 14.5, "PBE0-D3(BJ)": 19.2, "r²SCAN-D4": 17.1, "LC-ωPBE-D3(BJ)": 19.4, "CCSD(T)": 18.8}, {"member": "acetate, as C₂H₃O₂⁻", "note": "[Hg(H₂O)₆]²⁺ + C₂H₃O₂⁻ ⇌ [Hg(C₂H₃O₂)(H₂O)₃]⁺ + 3 H₂O. Its record lists a doubt.", "ωB97M-V": 10.3, "PBE0-D3(BJ)": 11.3, "r²SCAN-D4": 11.0, "LC-ωPBE-D3(BJ)": 11.4, "CCSD(T)": 14.2}, {"member": "acetylacetonate, as C₅H₇O₂⁻", "note": "[Hg(H₂O)₆]²⁺ + C₅H₇O₂⁻ ⇌ [Hg(C₅H₇O₂)(H₂O)₃]⁺ + 3 H₂O.", "ωB97M-V": 20.3, "PBE0-D3(BJ)": 22.3, "r²SCAN-D4": 19.4, "LC-ωPBE-D3(BJ)": 23.1, "CCSD(T)": 26.8}, {"member": "benzotriazole, as C₆H₄N₃⁻", "note": "[Hg(H₂O)₆]²⁺ + C₆H₄N₃⁻ ⇌ [Hg(C₆H₅N₃)(OH)(H₂O)₂]⁺ + 3 H₂O.", "ωB97M-V": 16.7, "PBE0-D3(BJ)": 20.7, "r²SCAN-D4": 18.7, "LC-ωPBE-D3(BJ)": 21.6, "CCSD(T)": 21.7}, {"member": "bromide, as Br⁻", "note": "[Hg(H₂O)₆]²⁺ + Br⁻ ⇌ [HgBr(H₂O)₄]⁺ + 2 H₂O.", "ωB97M-V": 18.2, "PBE0-D3(BJ)": 20.2, "r²SCAN-D4": 19.0, "LC-ωPBE-D3(BJ)": 19.4, "CCSD(T)": 22.7}, {"member": "glycinate, as C₂H₄NO₂⁻", "note": "[Hg(H₂O)₆]²⁺ + C₂H₄NO₂⁻ ⇌ [Hg(C₂H₅NO₂)(OH)]⁺ + 5 H₂O.", "ωB97M-V": 18.8, "PBE0-D3(BJ)": 22.8, "r²SCAN-D4": 20.3, "LC-ωPBE-D3(BJ)": 22.9, "CCSD(T)": 26.3}, {"member": "imidazole, as C₃H₃N₂⁻", "note": "[Hg(H₂O)₆]²⁺ + C₃H₃N₂⁻ ⇌ [Hg(C₃H₄N₂)(OH)(H₂O)]⁺ + 4 H₂O.", "ωB97M-V": 29.7, "PBE0-D3(BJ)": 33.9, "r²SCAN-D4": 31.3, "LC-ωPBE-D3(BJ)": 35.2, "CCSD(T)": 36.0}, {"member": "nitrate, as NO₃⁻", "note": "[Hg(H₂O)₆]²⁺ + NO₃⁻ ⇌ [Hg(NO₃)(H₂O)₅]⁺ + H₂O.", "ωB97M-V": 1.2, "PBE0-D3(BJ)": 1.3, "r²SCAN-D4": 2.0, "LC-ωPBE-D3(BJ)": 0.8, "CCSD(T)": 2.2}, {"member": "pyrazole, as C₃H₃N₂⁻", "note": "[Hg(H₂O)₆]²⁺ + C₃H₃N₂⁻ ⇌ [Hg(C₃H₄N₂)(OH)(H₂O)]⁺ + 4 H₂O. Its record lists a doubt.", "ωB97M-V": 27.5, "PBE0-D3(BJ)": 31.8, "r²SCAN-D4": 29.2, "LC-ωPBE-D3(BJ)": 33.0, "CCSD(T)": 33.3}], "agreement": {"margin": 0.5, "all methods": {"on_each_member's_sign": {"agree": 10, "disagree": 0}, "on_each_pair's_order": {"agree": 41, "disagree": 2, "too_close_to_tell": 2}}, "PBE0-D3(BJ) against ωB97M-V": {"on_each_member's_sign": {"agree": 10, "disagree": 0}, "on_each_pair's_order": {"agree": 43, "disagree": 0, "too_close_to_tell": 2}, "mean_difference": 3.05, "mean_absolute_difference_as_percent_of_the_mean_size": 17.0, "mean_absolute_difference_in_changes_between_members_as_percent_of_their_mean_size": 19.3}, "r²SCAN-D4 against ωB97M-V": {"on_each_member's_sign": {"agree": 10, "disagree": 0}, "on_each_pair's_order": {"agree": 42, "disagree": 1, "too_close_to_tell": 2}, "mean_difference": 1.22, "mean_absolute_difference_as_percent_of_the_mean_size": 7.8, "mean_absolute_difference_in_changes_between_members_as_percent_of_their_mean_size": 11.2}, "LC-ωPBE-D3(BJ) against ωB97M-V": {"on_each_member's_sign": {"agree": 10, "disagree": 0}, "on_each_pair's_order": {"agree": 42, "disagree": 1, "too_close_to_tell": 2}, "mean_difference": 3.5, "mean_absolute_difference_as_percent_of_the_mean_size": 20.0, "mean_absolute_difference_in_changes_between_members_as_percent_of_their_mean_size": 26.4}, "CCSD(T) against ωB97M-V": {"on_each_member's_sign": {"agree": 10, "disagree": 0}, "on_each_pair's_order": {"agree": 44, "disagree": 0, "too_close_to_tell": 1}, "mean_difference": 5.07, "mean_absolute_difference_as_percent_of_the_mean_size": 28.3, "mean_absolute_difference_in_changes_between_members_as_percent_of_their_mean_size": 21.6}}}, {"quantity": "the product's shortest bond from the centre to that ligand, in Å", "methods_and_checks": ["B3LYP-D4 in C-PCM water, with no outer waters. Each species' form was chosen by ωB97M-V, allowing for outer waters, and so needn't be its lowest without them, or in another method."], "members": [{"member": "1,2,4-triazole, as C₂H₂N₃⁻", "note": "In [Hg(C₂H₃N₃)(OH)(H₂O)]⁺.", "B3LYP-D4": 2.066}, {"member": "5-aminotetrazolate, as CH₂N₅⁻", "note": "In [Hg(CH₃N₅)(OH)(H₂O)₂]⁺.", "B3LYP-D4": 2.076}, {"member": "acetate, as C₂H₃O₂⁻", "note": "In [Hg(C₂H₃O₂)(H₂O)₃]⁺.", "B3LYP-D4": 2.142}, {"member": "acetylacetonate, as C₅H₇O₂⁻", "note": "In [Hg(C₅H₇O₂)(H₂O)₃]⁺.", "B3LYP-D4": 2.142}, {"member": "benzotriazole, as C₆H₄N₃⁻", "note": "In [Hg(C₆H₅N₃)(OH)(H₂O)₂]⁺.", "B3LYP-D4": 2.088}, {"member": "bromide, as Br⁻", "note": "In [HgBr(H₂O)₄]⁺.", "B3LYP-D4": 2.497}, {"member": "glycinate, as C₂H₄NO₂⁻", "note": "In [Hg(C₂H₅NO₂)(OH)]⁺.", "B3LYP-D4": 2.109}, {"member": "imidazole, as C₃H₃N₂⁻", "note": "In [Hg(C₃H₄N₂)(OH)(H₂O)]⁺.", "B3LYP-D4": 2.053}, {"member": "nitrate, as NO₃⁻", "note": "In [Hg(NO₃)(H₂O)₅]⁺.", "B3LYP-D4": 2.511}, {"member": "pyrazole, as C₃H₃N₂⁻", "note": "In [Hg(C₃H₄N₂)(OH)(H₂O)]⁺.", "B3LYP-D4": 2.063}]}]}